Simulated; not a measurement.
{"material": "amorphous TiO₂", "defect": "Mo in place of Ti", "method": "These results are calculated by density functional theory, in the hybrid HSE06 unless a key names another functional. The film is modelled by 6 periodic cells, with no surface, which were chosen from 8 for a low energy and a wide gap. First the learned potential PET-MAD-S 1.6 quenched them from the melt at about 50 K/ps, with springs to keep hot anions from pairing. r²SCAN then aged each by keeping whichever of over 100 local disturbances lowered it, and r²SCAN+rVV10 relaxed it to zero stress. Plain r²SCAN then relaxed its atoms once more. Each site is a random Ti atom of a cell. The film only relaxes about the defect, and isn't melted or annealed with it, so an impurity that was there during growth may be bonded otherwise. Our plane-wave PAW DFT code relaxed each charge at fixed volume and spin, first in r²SCAN (500 eV) from distorted starts and from the neighbouring charges' structures, and then in HSE06 (450 eV) from the best of those, at Γ. Spin–orbit coupling and zero-point motion are left out. Charged cells have Kumagai and Oba's correction, and vertical levels that of Gake et al., both in our own code, with the film's dielectric constants from perturbation theory in r²SCAN, at Γ in one to three of its cells.", "known_error": "In our tests, mostly on vacancies, H and main-group guests in oxides and nitrides, a site's thermodynamic level in HSE06 moved by 0.05 eV in VASP at the same structures (root mean square), by 0.2 in a cell four times as large, and by 0.2 with 60% more starts, which moved a mean of six sites by 0.1. Most hardly moved, and a few by 1 eV or more. Those starts moved HSE06's vertical levels by 0.4 eV, and formation energies in both HSE06 and r²SCAN by 0.2, apart from two sites in Si₃N₄. Where we compared them, HSE06's gaps of such cells lay from about 1.5 eV under measured ones (SiO₂ and AlN) to about 1 over (Nb₂O₅), so whether a level near an edge is in a real film's gap isn't settled.", "check_against_measurements": "In HSE06, eleven vertical levels in amorphous oxides were 0.9 eV from measured absorption, photoemission and detrapping energies (root mean square), which misses our bar of 0.6, though an absorption also has the attraction that these leave out. The error in a change was 1.2 eV, against 2.1 for predicting none. HSE06's thermodynamic levels in two silicate glasses failed against redox potentials in melts: under 80% of pairs were in order, and changes were worse than predicting none. A melt compensates each charge and these cells don't, and the errors follow the defect's charge, by about 1 eV for each unit.", "definitions": "A level is the Fermi level at which two relaxed charges are equal in energy, whatever barrier lies between them. A vertical level keeps the atoms of its first charge, and has no attraction between electron and hole. Each method's edges are its own highest filled and lowest empty levels of the same cell with nothing added. They can be tail states, and they and the film's own traps can lie on the miscoordinated atoms that a fast quench leaves. U is the level at which a charge gains an electron less that at which it loses one. It is given only at sites where every carrier is on or beside the defect, and the spin on the Mo changes in both steps with no bond between anions made or broken, so its mean needn't be the difference of the mean levels. A carrier counts as spread if under about half of it lies in a sphere of 15 atoms' volume. So small a cell can't hold a shallow, hydrogen-like state. A state with no unpaired electron is spin-restricted. Each method has its own state of each charge, which is the lowest that it found, except that one with a spread carrier has to be 0.7 eV lower to count, and one with a carrier trapped elsewhere 0.5 eV. Charges that weren't tried can be lower, as the film itself can trap further carriers. A bond is any contact within 0.45 Å of the covalent radii's sum that no third atom bridges at over 80°. Formation energies have the Fermi level at the method's own valence edge, and exchange atoms with bcc Mo and ω-Ti. They leave out what the glass itself gained, where undoing the defect shows a gain. If the Mo held all the change, its formal valence would be the charge plus 4. An atom's spin or share is that in its Voronoi cell.", "charges_tried": ["+2", "+1", "0", "−1"], "site": "4 of 6", "place_angstrom": [4.72, 7.19, 5.14], "bonds_of_the_Ti_that_was_there_in_r2scan": "O at 1.80, O at 1.86, O at 1.95, O at 1.95, O at 2.12, O at 2.18 Å", "the_host_cells_atoms_by_number_of_bonds_in_r2scan": {"O": {"2": 16, "3": 46, "4": 10}, "Ti": {"4": 2, "5": 7, "6": 22, "7": 5}}, "structure_before_relaxing_made_from_the_r2scan_host": {"lattice_angstrom": [[10.589, 0.21, 0.247], [0.209, 10.843, 0.093], [0.248, 0.098, 10.787]], "positions_angstrom": {"O1": [4.36, 4.48, 0.69], "O2": [4.4, 3.55, 3.91], "O3": [6.6, 5.68, 9.8], "O4": [8.26, 1.69, 6.59], "O5": [0.23, 1.23, 9.55], "O6": [7.53, 3.65, 0.26], "O7": [5.27, 7.75, 9.95], "O8": [6.3, 8.4, 4.4], "O9": [2.71, 1.0, 9.96], "O10": [9.65, 1.86, 1.42], "O11": [5.15, 6.38, 3.42], "O12": [9.17, 4.1, 5.79], "O13": [9.73, 1.47, 4.36], "O14": [2.16, 7.64, 7.29], "O15": [6.7, 1.44, 4.33], "O16": [5.92, 8.26, 1.43], "O17": [1.65, 4.91, 0.65], "O18": [1.21, 3.0, 5.16], "O19": [9.97, 8.36, 7.82], "O20": [5.02, 11.01, 8.32], "O21": [1.53, 2.36, 2.55], "O22": [9.52, 4.67, 0.93], "O23": [6.15, 6.33, 6.13], "O24": [5.36, 10.74, 5.59], "O25": [3.48, 8.51, 4.7], "O26": [8.58, 3.46, 3.26], "O27": [1.55, 10.95, 1.4], "O28": [8.72, 2.81, 9.04], "O29": [8.7, 8.13, 2.75], "O30": [2.65, 4.91, 3.05], "O31": [4.94, 8.17, 7.07], "O32": [1.84, 6.01, 9.26], "O33": [10.25, 10.26, 3.14], "O34": [4.23, 5.68, 8.46], "O35": [10.91, 2.48, 7.53], "O36": [5.1, 2.55, 6.89], "O37": [10.17, 9.68, 0.49], "O38": [9.34, 7.13, 9.93], "O39": [0.26, 6.91, 0.8], "O40": [6.67, 3.71, 5.25], "O41": [6.74, 1.2, 0.63], "O42": [2.88, 9.31, 10.65], "O43": [2.73, 1.71, 7.47], "O44": [11.11, 8.79, 5.41], "O45": [5.82, 2.89, 9.52], "O46": [7.45, 5.16, 7.65], "O47": [3.3, 1.69, 4.91], "O48": [8.9, 10.67, 8.82], "O49": [8.42, 9.99, 5.31], "O50": [7.3, 6.3, 1.31], "O51": [4.2, 1.84, 1.37], "O52": [4.95, 10.31, 0.23], "O53": [2.67, 10.22, 6.71], "O54": [0.58, 3.67, 9.79], "O55": [10.02, 5.3, 8.28], "O56": [1.89, 4.13, 7.5], "O57": [6.98, 10.3, 2.7], "O58": [10.8, 6.26, 3.55], "O59": [3.26, 3.32, 9.47], "O60": [7.68, 5.84, 3.73], "O61": [0.97, 5.72, 5.89], "O62": [1.43, 8.18, 2.59], "O63": [10.82, 11.07, 6.74], "O64": [1.62, 10.93, 4.31], "O65": [6.15, 3.85, 2.23], "O66": [8.93, 6.74, 6.02], "O67": [0.88, 9.55, 8.85], "O68": [3.35, 6.85, 1.35], "O69": [7.35, 7.69, 8.48], "O70": [3.64, 5.91, 5.79], "O71": [7.95, 9.17, 10.67], "O72": [3.68, 9.83, 2.31], "Ti73": [6.67, 10.25, 0.93], "Ti74": [4.5, 4.93, 2.55], "Ti75": [3.33, 4.97, 10.17], "Ti76": [9.33, 1.34, 7.91], "Ti77": [10.54, 7.0, 5.12], "Ti78": [0.19, 1.1, 2.45], "Ti79": [3.29, 0.39, 0.86], "Ti80": [7.06, 7.41, 10.6], "Ti81": [7.59, 5.26, 5.56], "Ti82": [10.26, 8.7, 2.05], "Ti83": [9.67, 3.01, 10.75], "Ti84": [5.87, 6.61, 8.03], "Ti85": [2.47, 3.14, 3.86], "Ti86": [4.48, 9.92, 6.96], "Ti87": [1.69, 1.22, 5.97], "Ti88": [2.62, 5.83, 7.33], "Ti89": [1.63, 6.22, 1.99], "Ti90": [8.24, 2.57, 4.84], "Ti91": [4.11, 8.37, 0.59], "Ti92": [1.15, 9.03, 7.07], "Ti93": [7.24, 4.03, 9.18], "Ti94": [2.43, 9.41, 3.56], "Ti95": [5.74, 2.72, 0.76], "Ti96": [8.95, 6.79, 8.0], "Ti97": [1.48, 10.5, 10.35], "Ti98": [6.82, 10.24, 4.49], "Ti99": [10.8, 4.31, 6.84], "Ti100": [9.6, 9.2, 9.55], "Ti101": [10.9, 5.87, 10.48], "Ti102": [1.59, 2.42, 8.87], "Ti103": [5.2, 2.29, 5.07], "Ti104": [4.44, 1.93, 8.4], "Ti105": [7.01, 7.44, 2.92], "Ti106": [10.11, 10.49, 5.02], "Ti107": [7.96, 4.62, 2.05], "Mo108": [4.72, 7.19, 5.14]}}, "gap_in_hse06_ev": 4.23, "gap_in_r2scan_ev": 2.96, "levels": [{"charges": "+2/+1", "above_valence_edge_in_hse06_ev": 2.67, "below_conduction_edge_in_hse06_ev": 1.57, "above_valence_edge_in_r2scan_ev": 2.13}, {"charges": "+1/0", "above_valence_edge_in_hse06_ev": 3.16, "below_conduction_edge_in_hse06_ev": 1.07, "above_valence_edge_in_r2scan_ev": 2.51}, {"charges": "0/−1", "above_valence_edge_in_hse06_ev": 3.64, "below_conduction_edge_in_hse06_ev": 0.6, "above_valence_edge_in_r2scan_ev": 2.89}], "vertical_levels": [{"from_charge": "+2", "to_charge": "+1", "above_valence_edge_in_hse06_ev": 3.81, "below_conduction_edge_in_hse06_ev": 0.43}, {"from_charge": "+1", "to_charge": "+2", "above_valence_edge_in_hse06_ev": 1.66, "below_conduction_edge_in_hse06_ev": 2.57}, {"from_charge": "0", "to_charge": "+1", "above_valence_edge_in_hse06_ev": 2.14, "below_conduction_edge_in_hse06_ev": 2.1}, {"from_charge": "−1", "to_charge": "0", "above_valence_edge_in_hse06_ev": 2.89, "below_conduction_edge_in_hse06_ev": 1.35}], "u_by_charge_in_hse06_ev": {"+1": 0.5, "0": 0.47}, "states_in_hse06": [{"charge": "+2", "unpaired_electrons": 0, "lowest_of_the_charges_tried_at_fermi_levels": "below 2.67 eV", "formation_energy_in_r2scan_ev": -0.44, "correction_included_in_hse06_ev": 0.3, "bonds_of_the_added_Mo": "O at 1.73, O at 1.74, O at 1.94, O at 2.00, O at 2.08, O at 2.08 Å", "unpaired_electrons_tried_in_either_method": [0], "starts": {"HSE06": 1, "r²SCAN": 7}, "largest_force_ev_per_angstrom": 0.038, "relaxed_positions_of_atoms_that_moved_over_0.15_angstrom": {"O7": [5.34, 7.8, 9.72], "O9": [2.6, 1.06, 10.08], "O16": [5.88, 8.14, 1.31], "O25": [3.41, 8.47, 4.51], "O27": [1.64, 10.89, 1.6], "O31": [4.9, 8.26, 6.82], "O33": [10.48, 10.1, 3.24], "O58": [10.8, 6.69, 3.47], "O62": [1.68, 8.19, 2.34], "O68": [3.31, 6.72, 0.88], "O70": [3.62, 6.07, 5.73], "O72": [3.78, 10.15, 2.53], "Ti82": [10.31, 8.55, 2.13], "Ti88": [2.56, 5.83, 7.53], "Ti89": [1.74, 6.25, 1.88], "Ti91": [4.2, 8.3, 0.32], "Ti94": [2.25, 9.7, 3.24], "Mo108": [4.6, 7.33, 5.08]}}, {"charge": "+1", "unpaired_electrons": 1, "carriers": "on or beside the defect", "lowest_of_the_charges_tried_at_fermi_levels": "above 2.67 eV and below 3.16 eV", "formation_energy_in_r2scan_ev": 1.7, "correction_included_in_hse06_ev": 0.12, "bonds_of_the_added_Mo": "O at 1.71, O at 1.92, O at 1.97, O at 2.02, O at 2.06, O at 2.14 Å", "atoms_with_most_spin": [{"atom": "Mo108", "spin": 0.75}], "unpaired_electrons_tried_in_either_method": [1], "starts": {"HSE06": 1, "r²SCAN": 9}, "largest_force_ev_per_angstrom": 0.035, "relaxed_positions_of_atoms_that_moved_over_0.15_angstrom": {"Ti88": [2.49, 5.85, 7.53], "Ti101": [10.86, 5.85, 10.63]}}, {"charge": "0", "unpaired_electrons": 2, "carriers": "on or beside the defect", "lowest_of_the_charges_tried_at_fermi_levels": "above 3.16 eV and below 3.64 eV", "formation_energy_in_r2scan_ev": 4.2, "bonds_of_the_added_Mo": "O at 1.88, O at 1.91, O at 1.99, O at 2.08, O at 2.09, O at 2.15 Å", "atoms_with_most_spin": [{"atom": "Mo108", "spin": 1.49}], "unpaired_electrons_tried_in_either_method": [0, 2], "starts": {"HSE06": 1, "r²SCAN": 9}, "largest_force_ev_per_angstrom": 0.012, "relaxed_positions_of_atoms_that_moved_over_0.15_angstrom": {"O24": [5.33, 10.52, 5.63], "O25": [3.37, 8.42, 4.52], "Ti103": [5.2, 2.44, 5.06]}}, {"charge": "−1", "unpaired_electrons": 3, "carriers": "on or beside the defect", "lowest_of_the_charges_tried_at_fermi_levels": "above 3.64 eV", "formation_energy_in_r2scan_ev": 7.09, "correction_included_in_hse06_ev": -0.04, "bonds_of_the_added_Mo": "O at 2.00, O at 2.00, O at 2.00, O at 2.10, O at 2.10, O at 2.18 Å", "atoms_with_most_spin": [{"atom": "Mo108", "spin": 2.16}, {"atom": "Ti94", "spin": 0.11, "from_the_added_atom_angstrom": 3.7, "bonds": "O at 1.70, O at 1.85, O at 1.87, O at 1.92, O at 2.69, O at 2.70 Å"}], "other_minima": [{"uncorrected_energy_over_this_in_hse06_ev": -0.21, "unpaired_electrons": 1, "carriers": "some trapped elsewhere in the film"}, {"uncorrected_energy_over_this_in_hse06_ev": 0.58, "unpaired_electrons": 1}], "unpaired_electrons_tried_in_either_method": [1, 3], "starts": {"HSE06": 4, "r²SCAN": 11}, "largest_force_ev_per_angstrom": 0.015, "relaxed_positions_of_atoms_that_moved_over_0.15_angstrom": {"O24": [5.34, 10.54, 5.61], "O25": [3.32, 8.46, 4.51], "Ti103": [5.21, 2.45, 5.06]}}]}